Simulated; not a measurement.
{"formula": "Sr3GeSe4", "space_group": "Pmn2_1", "property": "spin–orbit splittings at the band edges", "method": {"name": "r²SCAN with spin–orbit coupling", "program": "dft", "known_error": "In our tests on 11 semiconductors with no atom heavier than tellurium, r²SCAN's split-off energies were typically 5% under the measured ones (in Carrier and Wei, arXiv:cond-mat/0403409), while its gaps are usually too narrow, and its spin splittings have had only one test against measurement (Sakano et al., arXiv:1205.3005)."}, "notes": ["The bands, and so the gap, were made self-consistent with spin–orbit coupling, with no atom moved.", "Coordinates of k are in the reciprocal axes of the conventional cell.", "The remaining notes are on the crystal's structure and ground state.", "The gap in r²SCAN+rVV10 is typically 20 to 30% too narrow, by our tests."], "values": {"r²SCAN_gap_without_the_coupling_eV": 2.18, "r²SCAN_gap_with_the_coupling_eV": 2.16, "valence_top_at": "zone-boundary point k = (0.5, 0.5, 0.5)", "conduction_bottom_at": "zone-boundary point k = (0.5, 0.5, 0.5)", "valence_spin_splitting_meV": 0, "valence_spin_splitting_coefficient_α_eV_Å": 0.08, "conduction_spin_splitting_meV": 0, "conduction_spin_splitting_coefficient_α_eV_Å": 0.15}, "structure": {"cell": {"a": 12.284, "b": 6.188, "c": 6.188}, "sites": [["Sr", "2a", 0, 0.2453, 0], ["Sr", "4b", 0.2499, 0.2488, 0.499], ["Ge", "2a", 0, 0.7816, 0.4642], ["Se", "2a", 0, 0.1922, 0.4971], ["Se", "2a", 0, 0.7484, 0.0538], ["Se", "4b", 0.2456, 0.7493, 0.4976]], "relaxed_in": "r²SCAN+rVV10", "starting_structure": "a calculated one from the Alexandria database"}, "ground_state": {"method": "r²SCAN+rVV10", "program": "dft", "energy_above_hull_meV_per_atom": 49, "magnetic_order": "none"}, "notes_on_the_results": {"notes": ["Without the coupling, neither edge is a threefold level that lies clear of the other bands, so no split-off energy is given.", "Spins at the valence edge: the band's two branches lie within 1 meV of each other. Near the zone-boundary point k = (0.5, 0.5, 0.5) they part by 2αk, with a linear coefficient α of 0.08 eV Å along [0 0 1] and next to nothing across it. The two branches carry next to no spin.", "Spins at the conduction edge: the band's two branches lie within 1 meV of each other. Near the zone-boundary point k = (0.5, 0.5, 0.5) they part by 2αk, with a linear coefficient α of 0.15 eV Å along [0 0 1] and next to nothing across it. The two branches carry next to no spin."]}, "run_times": {"this_property": ["r²SCAN single point, 2 runs (16 atoms): 13 s (18 k-points) and 37 s (90 k-points) on 4 vCPUs (AMD EPYC).", "r²SCAN single point with band energies (16 atoms, 18 k-points, bands at 57 k-points): 24 s on 16 vCPUs (AMD EPYC).", "r²SCAN single point with band energies (16 atoms, 18 k-points, bands at 18 k-points): 31 s on 4 vCPUs (AMD EPYC).", "r²SCAN+SOC single point with band energies (16 atoms, 18 k-points, with a search for the band edges over many further k-points): 2.5 min on 16 vCPUs (AMD EPYC).", "Together these used 52 vCPU-minutes."]}}